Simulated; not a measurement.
{"material": "amorphous Mg₆₀Ni₂₁Al₁₉", "nominal_atomic_percent": {"Al": 19.0, "Mg": 60.0, "Ni": 21.0}, "how_its_cells_were_made": "The learned potential PET-MAD-S 1.6 cooled 6 melts of about 100 atoms (starting temperature 1400 to 1700 K) at 15 to 18 K/ps, with its pressure corrected to DFT's, to 45% of their starting temperature, and then to 300 K in a few ps. VASP, in r²SCAN at one k-point, without spin, then relaxed each glass's atoms and volume at 0 K. So fast a quench leaves more disorder than a real glass has, and the composition may really crystallise or unmix.", "cell": "Number 1 of 6. One cell's values scatter about the glass's.", "atoms_in_the_cell": {"Al": 18, "Mg": 59, "Ni": 21}, "structure": {"method": "A learned potential's quench, relaxed in r²SCAN by VASP.", "cubic_cell_side_angstrom": 12.061, "positions_angstrom": {"Al": [[8.33, 5.18, 7.63], [10.54, 5.06, 10.4], [3.91, 7.67, 2.12], [9.94, 8.94, 5.04], [4.24, 2.77, 1.87], [7.6, 1.55, 9.75], [3.72, 3.01, 11.37], [8.09, 6.53, 9.87], [5.39, 6.47, 10.47], [10.5, 7.16, 3.02], [3.82, 5.69, 7.93], [5.77, 8.54, 3.75], [3.08, 5.21, 3.23], [5.83, 1.52, 7.68], [4.75, 0.66, 0.32], [1.77, 6.35, 5.53], [3.96, 2.47, 5.8], [4.33, 10.06, 5.31]], "Mg": [[0.85, 5.91, 8.53], [8.93, 3.82, 5.23], [9.24, 6.82, 0.48], [8.97, 11.57, 4.49], [1.06, 3.66, 10.7], [3.99, 11.55, 8.1], [5.53, 8.67, 8.55], [7.01, 0.49, 2.15], [7.64, 10.78, 9.35], [6.76, 1.67, 4.95], [11.24, 8.56, 7.68], [9.49, 2.21, 2.93], [5.92, 3.92, 9.41], [0.7, 8.96, 5.01], [11.9, 4.48, 3.74], [2.07, 2.6, 3.64], [9.16, 3.79, 0.47], [5.24, 7.18, 6.01], [2.68, 8.57, 7.04], [6.77, 10.95, 6.59], [0.09, 0.22, 3.41], [11.57, 7.82, 10.48], [6.09, 4.41, 6.13], [4.33, 0.57, 3.46], [10.6, 3.7, 7.89], [6.97, 4.23, 2.66], [7.0, 8.79, 11.34], [2.03, 6.39, 0.03], [10.85, 6.18, 5.95], [9.12, 0.84, 7.32], [7.93, 6.66, 4.29], [11.99, 11.69, 11.77], [10.47, 11.03, 9.26], [6.59, 2.69, 12.02], [6.57, 7.03, 1.49], [11.3, 9.85, 2.36], [2.19, 0.66, 1.35], [11.92, 2.41, 1.16], [4.63, 5.23, 0.74], [11.34, 1.99, 5.47], [5.36, 10.15, 1.45], [1.31, 10.35, 9.06], [2.47, 0.59, 10.49], [1.23, 7.31, 2.74], [0.5, 1.28, 8.32], [4.56, 10.44, 10.72], [8.15, 7.94, 7.24], [2.52, 10.16, 3.06], [10.45, 2.07, 10.34], [2.9, 7.8, 9.81], [9.76, 9.65, 11.83], [1.89, 9.35, 0.2], [8.2, 9.5, 2.46], [2.15, 0.18, 5.79], [1.44, 3.73, 6.45], [11.68, 5.32, 1.0], [3.27, 2.81, 8.62], [9.19, 0.46, 0.33], [11.47, 11.2, 6.35]], "Ni": [[3.64, 4.91, 5.63], [5.07, 1.28, 10.04], [9.24, 8.64, 9.5], [8.5, 3.9, 9.89], [9.2, 10.25, 7.03], [4.79, 0.25, 5.87], [4.79, 3.61, 3.92], [7.77, 2.91, 7.6], [6.22, 10.94, 4.03], [2.17, 3.97, 1.23], [7.15, 5.27, 11.69], [6.24, 6.24, 8.18], [9.56, 4.98, 2.84], [7.66, 9.24, 5.02], [3.24, 7.96, 4.44], [6.77, 11.94, 11.55], [11.65, 7.88, 0.94], [3.29, 5.08, 10.17], [4.37, 8.05, 11.92], [10.17, 6.41, 8.53], [5.25, 6.12, 3.62]]}}, "density": {"method": "The volume that VASP's r²SCAN gave after the learned potential's quench.", "known_error": "Against 31 measured amorphous metals it was 3% high on average, and its root-mean-square error in a change was 9%.", "g_per_cm3": 2.98}, "resistivity": {"method": "Calculated by the Kubo–Greenwood formula, in r²SCAN without spin, by our plane-wave PAW DFT code, at 500 eV on a shifted 3×3×3 mesh. The formula's delta function is broadened to a half-width of 0.1 eV at 1/e of its height. The conductivity is averaged over the axes. The structure is VASP's relaxed one, with no thermal motion, so the temperature enters only by the Fermi function. Spin–orbit coupling, localisation beyond the cell, and a real sample's impurities, voids and surfaces are left out.", "known_error": "It narrowly missed our bar on 93 measured amorphous metals with under 40% of Mn, Fe and Co. It was about 10% low on average, and the root-mean-square error of the logarithm was 26% (32% among films), against 53% for one constant. By a split made afterwards, the 71 that are based on transition metals give 21% against 28%, with 83% of clearly different pairs in the right order, where our bar is 85%. All ten that measure over 300 µΩ cm came out at 0.4 to 0.7 of that. Only one of the 93 held nitrogen, and none was a boride or phosphide of an early transition metal.", "cautions": ["Some of these results are doubtful; see the notes after them."], "at_300_k_microohm_cm": 85.1, "at_other_broadenings_microohm_cm": {"0.05 eV": 85.9, "0.2 eV": 91.2, "0.4 eV": 96.0}, "notes_on_the_results": {"cautions": ["In this cell, the program found no broadening at which the conductivity is level at 300 K.", "Among the 16 checked alloys that were calculated at under 100 µΩ cm, one constant did nearly as well as this method (27% against 24%), and so good a conductor can need a larger cell."]}}, "density_of_states": {"method": "Our sums over the same levels, in r²SCAN without spin, by our plane-wave PAW DFT code, each broadened by exp(−x²/s²) with s = 0.15 eV, and counting both spins.", "known_error": "It wasn't checked against measurements. A measured Sommerfeld coefficient is larger than the bare one, by the electrons' coupling to vibrations and spins.", "at_the_fermi_level_per_ev_and_atom": 0.37}, "run_times": ["r²SCAN ground state and Kubo–Greenwood sums in our DFT code (98 atoms): 151 s on 16 vCPUs (AMD EPYC)."]}